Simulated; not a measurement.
{"formula": "ScMg8", "space_group": "I4/mmm", "property": "orbital make-up of the electronic states", "method": {"name": "r²SCAN, with Löwdin's projections of the states", "program": "our DFT code", "known_error": "In our tests on 61 crystals, our DFT code and VASP agreed within 0.05 eV on a centre and 1 point on a share nine times in ten, but another choice of orbitals often changes a share by 10 to 60% of itself, and typically moves a centre by 0.1 eV, or by 0.3 for an early metal's d and 0.7 for a metal's p."}, "notes": ["Our DFT code projects the states on free atoms' orbitals, made orthogonal by Löwdin's method, and our own script averages over energy, so counts and shares are approximate.", "A shell's centre is the mean energy of the middle 80% of its filled states, over all its element's atoms, and its marks are the means around their 10% and 90% points. Its count includes its share of the bonds, so a formally empty shell has one too.", "Energies are from the Fermi level, and states are counted down to −17 eV. A shell may have gaps between its marks, so its centre is a mean and needn't be a level. Weight in a distant band can pull a mark far out, and the centre too.", "Densities of states are of both spins, and are converged to about 5%, except beside narrow peaks and in dips. Those at the Fermi level are averaged over about 0.1 eV, so beside a steep edge they take in its tail.", "The d shell of Sc is wide enough to take in part of the neighbours' states, so its weight in the filled states and at the Fermi level can be too high."], "caution": "Some of these results are doubtful; see the notes after them.", "structure": {"cell": {"a": 9.393, "c": 4.642}, "sites": [["Sc", "2a", 0, 0, 0], ["Mg", "8h", 0.3323, 0.3323, 0], ["Mg", "8i", 0.3347, 0, 0]], "relaxed_in": "r²SCAN", "starting_structure": "a calculated one from the Alexandria database"}, "values": {"filled_shells": {"Sc 3d": {"electrons_per_atom": 2.4, "centre_eV": -1.0, "lower_mark_eV": -2.8, "upper_mark_eV": -0.2}}, "states_at_the_fermi_level_per_eV_per_atom": 0.49, "mean_states_per_eV_per_atom_in_ranges_from_the_fermi_level": {"−1.5 to 0 eV": 0.47, "−0.3 to 0 eV": 0.46, "0 to 0.3 eV": 0.52, "0 to 1.5 eV": 0.59}, "shares_at_the_fermi_level_percent": {"Sc 3d": 33, "the rest": 67}, "states_at_the_fermi_level_per_eV_per_atom_of_its_element": {"Sc 3d": 1.45}}, "ground_state": {"method": "r²SCAN", "program": "our DFT code", "energy_above_hull_meV_per_atom": 10, "magnetic_order": "none"}, "notes_on_the_results": {"notes": ["Within 1.5 eV of the Fermi level the density of states, per eV and atom and averaged over about 0.1 eV, is highest (0.76) at +1.35 eV. Within 1.5 eV of the Fermi level it is lowest (0.42) at the lower end of that range.", "The rest of the states lies in shells that aren't named, such as most elements' outer s, or in no orbital, as between the atoms. At the Fermi level it is so large that the named shells are a poor description. Most metals' empty p shells aren't projected on, so their neighbours' counts and shares take in part of that weight.", "The remaining notes are on the crystal's structure and ground state.", "The crystal's relaxation moved far from the starting structure."]}, "run_times": {"this_property": ["Our DFT code, r²SCAN single point with density of states (9 atoms, 9×9×9 k-mesh, 16×16×16 k-mesh for the density of states): 16 s on 16 vCPUs (AMD EPYC)."]}}